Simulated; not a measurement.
{"formula": "Hf2NiP", "space_group": "P2_1/m", "property": "plasma frequency and Fermi velocity", "method": {"name": "r²SCAN", "program": "The DFT code and BoltzTraP2 26.3.1", "known_error": "In our tests on 28 metals, its plasma frequencies missed the measured ones by 13% in the median and were mostly too high, most of all in the magnets Fe and FeSn, at 1.7 and 2.6 times the measured."}, "notes": ["BoltzTraP2 interpolated the bands from 445 irreducible k-points. The sums over the Fermi surface are at 300 K, without spin–orbit coupling. The plasma frequency is Drude's, unscreened. All electrons are taken to have one mean free path λ, which isn't calculated. Correlations that make electrons heavier are left out."], "structure": {"cell": {"a": 5.158, "b": 3.573, "c": 7.406, "beta": 109.46}, "sites": [["Hf", "2e", 0.2147, 0.25, 0.4248], ["Hf", "2e", 0.7217, 0.25, 0.929], ["Ni", "2e", 0.1448, 0.25, 0.7914], ["P", "2e", 0.6408, 0.25, 0.2897]], "relaxed_in": "r²SCAN", "starting_structure": "a calculated one from the Materials Project"}, "values": {"plasma_frequency_eV": 3.15, "rms_fermi_velocity_1e5_m_per_s": 3.49, "resistivity_times_mean_free_path_1e-16_ohm_m2": 19.3, "lowest_plasma_frequency_eV": 1.95, "highest_plasma_frequency_eV": 4.53, "resistivity_times_mean_free_path_along_best_axis_1e-16_ohm_m2": 10.4, "resistivity_times_mean_free_path_along_worst_axis_1e-16_ohm_m2": 41.7}, "ground_state": {"method": "r²SCAN", "program": "dft", "energy_above_hull_meV_per_atom": 0, "magnetic_order": "none"}, "notes_on_the_results": {"notes": ["The plasma frequency is 4.53 eV along b, 2.33 at 2° from the normal to the bc plane and 1.95 at 2° from c, with a root mean square of 3.15.", "The resistivity times λ is 10.4 × 10⁻¹⁶ Ω m² along b, 28.0 at 8° from the normal to the bc plane and 41.7 at 8° from c, with a harmonic mean of 19.3."]}, "run_times": {"this_property": ["r²SCAN single point with band energies, 3 runs (8 atoms, 336 k-points): from 11 s (bands at 162 k-points) to 16 s (bands at 445 k-points) on 16 vCPUs (AMD EPYC), summing to 39 s.", "BoltzTraP2, band interpolation and Boltzmann transport, 2 runs (8 atoms, 6 bands): 3 s (162 irreducible k-points) and 4 s (445 irreducible k-points) on 4 vCPUs (AMD EPYC).", "Together these used 11 vCPU-minutes."]}}